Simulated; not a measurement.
{"film": "amorphous Ga–Zn oxide (Ga:Zn = 1:1)", "defect": "one F in place of an O", "series": "F atoms in place of O in amorphous Ga–Zn oxide (Ga:Zn = 1:1), from site to site", "method": "Plane-wave PAW DFT in our DFT code, at the one k-point (¼, ¼, ¼) and at the film's own fixed lattice. r²SCAN found the structures, with the middle of a smooth cutoff at 330 eV in the searches and then at 540 eV. HSE06, DD-PBE0 and HISS are single points at those structures, at 510 eV. DD-PBE0 has 1/ε∞ = 0.306 of exact exchange, by the film's calculated ε∞, and HISS is a double range-separated hybrid. An even number of electrons was relaxed without spin, and then tested for a lower magnetic state in r²SCAN, but not in the hybrids. \"HSE06, relaxed\" is no single point, but has each structure converged again in HSE06. At each charge DFT relaxed starting structures about the site. Where a first round of those gave a form of the wanted sort, with an even number of electrons, a learned potential proposed more. The lowest form of that sort was taken, which needn't be the lowest in the cell. Where hops were searched, it then settled, step by step, into any lower minimum that it reaches with its charge kept, either over less than 0.2 eV or, if that minimum is no hop away, by a way no higher than its lowest hop. The film wasn't annealed about it. At +1 it's the ion F⁻ at the chosen O's site, or within 2.5 Å of it. At −1, r²SCAN searched for a form that traps two further electrons on metals, of which one lies within 4.2 Å of that site or of the ion. Where there is none, or the level (+1/−1) lies over the conduction edge, it's a shallow donor as far as this search shows, and any such trap is at most metastable. Its starts had the ion at or beside its site, so that form and level are for an ion that has had no time to diffuse away. Parting into a neutral vacancy and a distant ion is often lower, and is estimated apart, where both were calculated. That adds the vacancy's formation energy to that of the added ion that is its cell's lowest in r²SCAN, with no interaction or barrier. Charge 0 wasn't searched, since all three traps of one electron that we tested gave it to the band in a larger cell. A formation energy has the Fermi level at the same method's conduction edge, counts F from ½F₂ and O from ½O₂ at rest, and has Kumagai and Oba's correction for a charge's images. A level (q/q′) is the Fermi level at which those charges' lowest forms tie. Unless they say otherwise, levels are counted from the same method's conduction edge in the perfect cell, with its atoms at rest, so a positive one is in the band. The valence edge is that cell's highest filled level, and a level under it means that the holes would rather be in the band. Two charges' forms may lie at different places, and what is calculated from both then includes the energy of that move. The edges are from a 2×2×2 mesh through Γ. Electrons that spread over more than a quarter of the atoms are the band's, and give no value. Atoms' charges and spins, lengths and harmonic wavenumbers are r²SCAN's, the last with all but the defect's own atoms held. A free energy adds the ideal gases, those atoms' modes and an O₂'s spin states, less the chosen O's three modes for each O of the film that those atoms include or replace, and no other change in the film's vibrations or edges. To see whether the glass itself had relaxed, each of r²SCAN's forms was undone and relaxed, which can miss a gain. A form one hop away wasn't, and may include one. It's the end of a hop that was recorded, and others may end lower. In, Ga and Zn count as bonded to O, F or N within 2.65, 2.35 and 2.5 Å, and to Cl within 0.35 more. Two anions are bonded within 2.1 Å, or 2.3 with Cl. A metal's count of O leaves out an added O₂. Its bond to O is broken or made if it passes that length by 0.15 Å on both sides. Coordinates are in Å from the middle of the defect's anions, or from the O that has most of a lone hole, as are a form's distances to the chosen site and to other forms. The film's change leaves out any atom that is added or taken out, with its bonds.", "film's_making": "The film is modelled by 8 cubic, periodic and stoichiometric cells of 162 atoms, with no surface and no hydrogen of their own. A learned potential cooled each from a melt, at 10 K/ps from 1,900 to 700 K, at no pressure. r²SCAN relaxed the cells to zero pressure, though a cube keeps a shear stress of about 1 GPa, and aged them: it put a vacancy (neutral, and +2) or a proton at each O, or a hydride beside each metal atom, relaxed, undid that and relaxed again, and kept any form that was over 0.04 eV lower with no O–O or metal–metal bond. A wider search can still find lower ones. A sputtered or ALD film isn't made so, and its structure may differ.", "known_errors": "At 30 sites of ten such defects in three compositions, r²SCAN's search was repeated with up to twice the starts and other random shakes. Of their 55 forms, 51 kept their energy within 0.05 eV. The other four differed by 0.3 to 0.5 eV (20 to 35% of r²SCAN's mean gap), two each way, so a search can miss a lower form. The two that fell were among the five traps beside F or Cl, so the level (+1/−1) may well be too high, there by 0.15 eV. In cells four times as large, relaxed again in r²SCAN at the lower cutoff and with no new search, 55 formation energies moved by 0.13 eV, and 39 levels by 0.12 (root mean squares; both about 9% of that gap). Those of charged added O, of two holes and of two trapped electrons moved by up to 0.5. At the same structures, 16 r²SCAN levels differed in VASP by 0.04 eV, and 47 formation energies by 0.08 (root mean squares; 3 and 6% of that gap). From each method's conduction edge, 27 two-electron levels of added O, and of N, F or Cl in an O's place, lay on average 0.60 eV higher in r²SCAN than in the RPA with G₀W₀'s edge, and 0.42 higher in HSE06 (20 and 14% of G₀W₀'s gap). DD-PBE0's and HISS's differed from the RPA's by 2 and 4% of it (root mean squares).", "lab_check": "No energy or level of this defect in an amorphous film was compared with a measurement, so those and their trends with composition are unchecked. In crystals, the enthalpies of making ZnF₂ and GaF₃ from their metals' oxides and F₂, with O₂ given off, were compared with measured ones, at 298 K and with r²SCAN's harmonic modes. HSE06's were 2.5% off (0.05 eV for each F; a root mean square), within our bar of 0.2 eV, r²SCAN's and DD-PBE0's 3%, and HISS's 6%. In crystalline In₂O₃ and ZnO, r²SCAN's search found no form that traps further electrons. That agrees with measured films of In₂O₃ and (Mg,Zn)O, in which F is a shallow donor, though most of their F gives no carrier. HSE06's gap of amorphous InGaZnO₄ is 21% under measured ones, and DD-PBE0's and HISS's are 8 to 9% over.", "cell": {"atoms": "Ga36 Zn36 O90", "side_Å": 12.64, "film's_density_g/cm³": 5.17}, "site": "cell 4, site 148 (Ga2Zn2), an O that was chosen at random, apart from its cell's others", "that_O_in_the_perfect_film": {"its_metals_(and_how_many_O_each_has)": "Ga at 1.85 Å (4 O), Ga at 1.89 Å (5 O), Zn at 2.12 Å (4 O), Zn at 2.25 Å (5 O)", "Bader_charge_e": -1.33, "electron's_potential_energy_over_the_mean_at_O_eV": -0.04, "atoms_within_3.5_Å_of_it_xyz": "O 0.00 0.00 0.00; Ga 0.71 -0.82 -1.50; Ga -1.42 1.12 0.53; Zn 0.65 -1.57 1.26; Zn 1.60 1.03 1.19; O -0.12 1.90 1.73; O 1.18 -2.33 -0.49; O -2.78 0.49 -0.64; O 2.42 -0.74 1.48; O 1.79 0.35 -2.51; O 2.33 2.21 -0.22; O -0.33 -1.27 -2.95; O -2.34 0.53 2.16; O -0.30 -1.95 2.82; Zn 1.57 2.35 -2.00"}, "cell's_gap_eV": {"r²SCAN": 1.6, "HSE06": 2.83, "DD-PBE0": 4.1, "HISS": 3.76, "HSE06, relaxed": 2.86}, "calculated_static_permittivity_in_the_correction": 10.8, "charges": [{"charge": "+1", "starting_structures": "23", "it_is": "a fluoride ion", "its_anions": [{"atom": "F", "its_metals_(and_how_many_O_each_has)": "Ga at 1.92 Å (3 O), Ga at 2.06 Å (4 O)", "Bader_charge_e": -0.81}], "from_the_chosen_site_Å": 0.27, "film's_change": {"furthest_move": "Zn by 0.52 Å", "move_over_0.5_Å": "1 Zn", "bonds_broken": "2 Zn–O", "bonds_made": "1 Zn–O"}, "atoms_within_3.5_Å_xyz": "F 0.00 0.00 0.00; Ga 0.88 -1.02 -1.36; Ga -1.51 1.12 0.83; Zn 1.75 0.97 1.54; O -0.07 1.66 1.95; Zn 0.82 -1.87 1.61; O 1.16 -2.42 -0.21; O -2.68 0.41 -0.42; O 1.89 0.24 -2.28; O -0.22 -1.40 -2.76; O 2.47 -0.85 1.69; O 2.39 2.08 0.05; Zn 1.64 2.26 -1.73; O -2.33 0.48 2.47; O -1.96 2.82 -0.16; O -0.18 2.70 -2.17", "its_own_atoms'_wavenumbers_cm⁻¹": [438, 222, 153], "formation_energy_eV": {"r²SCAN": -0.37, "HSE06": -0.06, "DD-PBE0": 0.46, "HISS": 0.31, "HSE06, relaxed": -0.04}, "of_which_the_images'_correction_in_r²SCAN_eV": 0.12, "to_add_for_a_free_energy_eV": {"against": "1 bar of F₂ and 0.2 bar of O₂", "100 °C": -0.07, "250 °C": -0.11, "400 °C": -0.14}}, {"charge": "−1", "starting_structures": "44, of which 20 shared their charge with a band, or had no bond to hold it", "it_is": "a fluoride ion, with two electrons trapped near it", "its_anions": [{"atom": "F", "its_metals_(and_how_many_O_each_has)": "Ga at 1.95 Å (2 O), Zn at 2.09 Å (3 O), Zn at 2.11 Å (4 O)", "Bader_charge_e": -0.81}], "trapped_electrons": {"of_the_highest_filled_level": "Ga with 2 O has 19% (and gains 0.64 e), Ga with 3 O has 16% (and gains 0.57 e)", "closest_of_those_metals": "Ga–Ga at 2.48 Å, against 3.52 in the perfect film"}, "from_the_chosen_site_Å": 1.77, "film's_change": {"furthest_move": "Ga by 0.84 Å", "move_over_0.5_Å": "2 Ga and 1 O", "bonds_broken": "2 Ga–O", "bonds_made": "1 Ga–O"}, "atoms_within_3.5_Å_xyz": "F 0.00 0.00 0.00; Ga 0.19 1.83 -0.66; Zn 1.85 -0.61 0.76; Zn -1.00 -0.26 1.84; O -2.36 -0.97 0.39; O 0.85 -0.87 2.32; O -1.58 1.82 -1.24; O 2.31 -1.00 -1.13; Ga 1.78 0.60 -2.12; O -1.35 1.73 1.94; Zn -2.69 0.23 -1.19; O 0.92 2.67 0.88; Zn -1.82 -2.20 -0.92; O -0.20 -2.69 -1.99", "its_own_atoms'_wavenumbers_cm⁻¹": [392, 326, 223], "trapped_electrons'_Kohn–Sham_level_from_the_conduction_edge_eV": {"r²SCAN": -1.28, "HSE06": -2.09, "DD-PBE0": -3.23, "HISS": -2.76, "HSE06, relaxed": -2.1}, "formation_energy_eV": {"r²SCAN": 0.56, "HSE06": 0.37, "DD-PBE0": -0.12, "HISS": 0.12, "HSE06, relaxed": 0.35}, "of_which_the_images'_correction_in_r²SCAN_eV": 0.11, "to_add_for_a_free_energy_eV": {"against": "1 bar of F₂ and 0.2 bar of O₂", "100 °C": -0.05}}], "between_the_charges'_forms_in_r²SCAN_Å": {"+1 and −1": 1.9}, "levels_from_the_conduction_edge_eV": {"(+1/−1)": {"r²SCAN": 0.47, "HSE06": 0.21, "DD-PBE0": -0.29, "HISS": -0.09, "HSE06, relaxed": 0.2}}, "stablest_of_these_charges_at_the_conduction_edge,_before_any_hop": {"r²SCAN": "+1", "HSE06": "+1", "DD-PBE0": "−1", "HISS": "−1", "HSE06, relaxed": "+1"}, "those_methods_agree_on_it": false, "formation_energy_of_this_site's_bare_vacancy,_before_any_settling_elsewhere,_by_charge_eV": {"+2": {"r²SCAN": 4.5, "HSE06": 4.97, "DD-PBE0": 6.14, "HISS": 6.05, "HSE06, relaxed": 5.0}, "0": {"r²SCAN": 4.09, "HSE06": 3.94, "DD-PBE0": 4.05, "HISS": 4.29, "HSE06, relaxed": 3.93}}, "energy_of_filling_it_from_½F₂,_with_electrons_at_the_conduction_edge_eV": {"from charge 0 to +1": {"r²SCAN": -4.46, "HSE06": -4.0, "DD-PBE0": -3.59, "HISS": -3.98, "HSE06, relaxed": -3.97}, "from charge +2 to +1": {"r²SCAN": -4.87, "HSE06": -5.03, "DD-PBE0": -5.67, "HISS": -5.74, "HSE06, relaxed": -5.04}}, "if_it_parts_into_that_vacancy_and_a_distant_ion": {"added_ions_compared_in_this_cell": 2, "formation_energy_of_the_lowest_at_−1_eV": {"r²SCAN": -3.5, "HSE06": -3.54, "DD-PBE0": -4.13, "HISS": -4.12, "HSE06, relaxed": -3.54}, "its_sum_with_the_neutral_vacancy's_eV": {"r²SCAN": 0.58, "HSE06": 0.4, "DD-PBE0": -0.07, "HISS": 0.17, "HSE06, relaxed": 0.39}, "that_sum_over_the_searched_form_at_−1_eV": {"r²SCAN": 0.02, "HSE06": 0.03, "DD-PBE0": 0.05, "HISS": 0.05, "HSE06, relaxed": 0.04}, "level_(+1/−1)_with_that_sum,_from_the_conduction_edge_eV": {"r²SCAN": 0.48, "HSE06": 0.23, "DD-PBE0": -0.27, "HISS": -0.07, "HSE06, relaxed": 0.21}}, "notes": ["In r²SCAN, HSE06 and relaxed HSE06 it's a shallow donor here, unless the ion can leave its site behind, and this form at −1 is at most metastable."], "note_on_the_runs": "A run of rough relaxations has up to four, with the time of all and the steps of the longest.", "run_times": ["rough r²SCAN relaxations of a search, in our DFT code, 22 runs (162 atoms): 100 to 2,199 s each on 4 vCPUs (AMD EPYC, Intel Xeon).", "relaxations with a learned potential, and not DFT (162 atoms): 5 s on one shared H100.", "r²SCAN relaxation and single point, in our DFT code, 2 runs (162 atoms): 229 to 320 s each on 8 vCPUs (AMD EPYC, Intel Xeon).", "single points in HSE06, DD-PBE0, HISS, with the search for lower states, in our DFT code, 2 runs (162 atoms): 36 to 73 s each on one H100.", "HSE06 relaxation and single point, in our DFT code, 2 runs (162 atoms): 21 s each on one H100.", "r²SCAN force constants by finite differences, in our DFT code, 3 runs (162 atoms): 203 to 245 s each on 8 vCPUs (AMD EPYC, Intel Xeon).", "the molecule F₂ in each method, with its modes, in our DFT code (2 atoms): 326 s on 8 vCPUs (Intel Xeon).", "the molecule O₂ in each method, in our DFT code (2 atoms): 79 s on one H200.", "rough r²SCAN relaxations of a search, in our DFT code (162 atoms): 8 s on one H200.", "r²SCAN relaxation and single point, in our DFT code (162 atoms): 13 s on one H200.", "single points in HSE06, DD-PBE0, HISS, with the search for lower states, in our DFT code (162 atoms): 40 s on one H200.", "HSE06 relaxation and single point, in our DFT code (162 atoms): 18 s on one H200.", "single points in r²SCAN, HSE06, DD-PBE0, HISS, with the search for lower states, in our DFT code (162 atoms): 104 s on one H200.", "single points in HSE06, with the search for lower states, in our DFT code (162 atoms): 31 s on one H200."]}